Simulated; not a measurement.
{"formula": "NaCaAlF6·H2O", "space_group": "P2_1/c", "property": "a calculation that gave no result", "of": {"calculation": "Bader's analysis"}, "method": {"name": "Bader's analysis, for the crystal as relaxed in r²SCAN", "program": "dft"}, "notes": ["The remaining notes are on the crystal's structure and ground state.", "The gap of a halide in r²SCAN is typically 25 to 35% too narrow, by our tests."], "structure": {"cell": {"a": 5.546, "b": 5.515, "c": 16.065, "beta": 96.2}, "sites": [["Na", "4e", 0.247, 0.134, 0.2522], ["Ca", "4e", 0.3112, 0.6711, 0.4013], ["Al", "4e", 0.2171, 0.6755, 0.1394], ["O", "4e", 0.2989, 0.1577, 0.0075], ["H", "4e", 0.1926, 0.102, 0.0482], ["H", "4e", 0.2419, 0.1804, 0.4917], ["F", "4e", 0.0524, 0.5344, 0.6256], ["F", "4e", 0.064, 0.0092, 0.3733], ["F", "4e", 0.1825, 0.6984, 0.2504], ["F", "4e", 0.2406, 0.66, 0.0291], ["F", "4e", 0.4034, 0.0909, 0.6595], ["F", "4e", 0.4901, 0.6388, 0.6573]], "relaxed_in": "r²SCAN", "starting_structure": "a measured one from the Crystallography Open Database"}, "ground_state": {"method": "r²SCAN", "program": "dft", "energy_above_hull_meV_per_atom": 0, "magnetic_order": "none"}, "notes_on_the_results": {"notes": ["The DFT code has no result, since this run didn't finish."]}, "run_times": {"this_calculation": ["r²SCAN single point with Bader charges, stopped by an error, 3 runs (48 atoms, 100 k-points): 91 s to 3.0 min each on 16 vCPUs (AMD EPYC), summing to 6.5 min."]}}